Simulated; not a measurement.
{"formula": "C18F16", "space_group": "P-1", "property": "electric field gradients and quadrupole couplings", "method": {"name": "r²SCAN+rVV10", "program": "dft", "known_error": "In our tests on 74 crystals, 83 quadrupole couplings of various elements lay typically 10% from the measured ones, and within 25% four times in five, though small ones can be far off."}, "notes": ["The gradients are for atoms at rest. Vzz is the tensor's principal value of largest size. A site's number counts its element's sites in the structure's order.", "The remaining notes are on the crystal's structure and ground state.", "In a crystal of molecules, the gap in r²SCAN+rVV10 was typically 35 to 45% narrower than by G₀W₀ in our tests."], "values": {"sites": {"C1": {"Vzz_1e21_V_per_m2": 3.81, "asymmetry": 0.65, "Vzz_axis": "towards a neighbouring F"}, "C2": {"Vzz_1e21_V_per_m2": 3.92, "asymmetry": 0.65, "Vzz_axis": "towards a neighbouring F"}, "C3": {"Vzz_1e21_V_per_m2": -0.71, "asymmetry": 0.35, "Vzz_axis": "at 30° to its shortest bond (to C)"}, "C4": {"Vzz_1e21_V_per_m2": 4.09, "asymmetry": 0.41, "Vzz_axis": "towards a neighbouring F"}, "C5": {"Vzz_1e21_V_per_m2": 4.17, "asymmetry": 0.37, "Vzz_axis": "towards a neighbouring F"}, "C6": {"Vzz_1e21_V_per_m2": -3.54, "asymmetry": 0.01, "Vzz_axis": "at 68° to its shortest bond (to F)"}, "C7": {"Vzz_1e21_V_per_m2": -0.87, "asymmetry": 0.68, "Vzz_axis": "towards a neighbouring C"}, "C8": {"Vzz_1e21_V_per_m2": 3.76, "asymmetry": 0.71, "Vzz_axis": "towards a neighbouring F"}, "C9": {"Vzz_1e21_V_per_m2": -2.62, "asymmetry": 0.68, "Vzz_axis": "towards a neighbouring C"}, "F1": {"Vzz_1e21_V_per_m2": 27.2, "asymmetry": 0.01}, "F2": {"Vzz_1e21_V_per_m2": 29.2, "asymmetry": 0.17}, "F3": {"Vzz_1e21_V_per_m2": 28.7, "asymmetry": 0.15}, "F4": {"Vzz_1e21_V_per_m2": 27.2, "asymmetry": 0.02}, "F5": {"Vzz_1e21_V_per_m2": 29.3, "asymmetry": 0.13}, "F6": {"Vzz_1e21_V_per_m2": 27.7, "asymmetry": 0.03}, "F7": {"Vzz_1e21_V_per_m2": 29.2, "asymmetry": 0.14}, "F8": {"Vzz_1e21_V_per_m2": 28.7, "asymmetry": 0.16}}}, "structure": {"cell": {"a": 5.386, "b": 9.289, "c": 9.191, "alpha": 67.66, "beta": 73.32, "gamma": 75.63}, "sites": [["C", "2i", 0.063, 0.2477, 0.0166], ["C", "2i", 0.0793, 0.3563, 0.2121], ["C", "2i", 0.1402, 0.7078, 0.6841], ["C", "2i", 0.155, 0.8188, 0.8813], ["C", "2i", 0.1812, 0.3347, 0.0638], ["C", "2i", 0.1649, 0.8124, 0.3814], ["C", "2i", 0.2509, 0.6843, 0.5261], ["C", "2i", 0.2539, 0.7954, 0.7338], ["C", "2i", 0.4191, 0.5594, 0.5087], ["F", "2i", 0.0975, 0.1666, 0.6004], ["F", "2i", 0.1576, 0.2308, 0.8732], ["F", "2i", 0.1944, 0.4426, 0.2532], ["F", "2i", 0.2259, 0.9509, 0.3641], ["F", "2i", 0.2694, 0.9031, 0.9243], ["F", "2i", 0.2764, 0.7808, 0.2454], ["F", "2i", 0.3881, 0.3997, 0.9644], ["F", "2i", 0.4646, 0.8583, 0.6388]], "relaxed_in": "r²SCAN+rVV10", "starting_structure": "a measured one from the Crystallography Open Database"}, "ground_state": {"method": "r²SCAN+rVV10", "program": "dft", "energy_above_hull_meV_per_atom": 340, "magnetic_order": "none"}, "notes_on_the_results": {"notes": ["By Löwdin's projections, C2's p orbital along the axis of Vzz holds 0.70 electrons, and the two across it 1.04 each on average; C4's p orbital along the axis of Vzz holds 0.70 electrons, and the two across it 1.05 each on average; C5's p orbital along the axis of Vzz holds 0.70 electrons, and the two across it 1.06 each on average. These counts move charge from anions to cations, so they compare only between sites with like neighbours, and to about 0.03 electron. In our tests such counts followed large changes of a gradient, but not always those of about 10%.", "The remaining notes are on the crystal's structure and ground state.", "Its volume ends 9% smaller than in the measured structure from which it began. The calculation leaves out thermal and zero-point expansion."]}, "run_times": {"this_property": ["r²SCAN+rVV10 single point with electric field gradients (34 atoms, 96 k-points): 20 s on 16 vCPUs (AMD EPYC).", "r²SCAN+rVV10 single point (34 atoms, 96 k-points): 45 s on 16 vCPUs (AMD EPYC).", "Together these used 17 vCPU-minutes."]}}